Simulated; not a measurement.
{"formula": "Pd2TiAl", "space_group": "P4/mmm", "property": "plasma frequency and Fermi velocity", "method": {"name": "r²SCAN", "program": "The DFT code and BoltzTraP2 26.3.1", "known_error": "In our tests on 28 metals, its plasma frequencies missed the measured ones by 13% in the median and were mostly too high, most of all in the magnets Fe and FeSn, at 1.7 and 2.6 times the measured."}, "notes": ["BoltzTraP2 interpolated the bands from 2760 irreducible k-points. The sums over the Fermi surface are at 300 K, without spin–orbit coupling. The plasma frequency is Drude's, unscreened. All electrons are taken to have one mean free path λ, which isn't calculated. Correlations that make electrons heavier are left out.", "These are the figures of the magnetic order that is given, and can change much with that order.", "The remaining notes are on the crystal's structure and ground state.", "r²SCAN can give a metal moments that are too large, or that the real one lacks, and can choose the wrong order."], "values": {"plasma_frequency_eV": 4.75, "rms_fermi_velocity_1e5_m_per_s": 5.16, "resistivity_times_mean_free_path_1e-16_ohm_m2": 11.9, "lowest_plasma_frequency_eV": 4.48, "highest_plasma_frequency_eV": 4.88, "resistivity_times_mean_free_path_along_best_axis_1e-16_ohm_m2": 10.6, "resistivity_times_mean_free_path_along_worst_axis_1e-16_ohm_m2": 15.9}, "structure": {"cell": {"a": 2.907, "c": 7.025}, "sites": [["Pd", "2g", 0, 0, 0.2735], ["Ti", "1c", 0.5, 0.5, 0], ["Al", "1d", 0.5, 0.5, 0.5]], "relaxed_in": "r²SCAN", "starting_structure": "a calculated one from the Alexandria database"}, "ground_state": {"method": "r²SCAN", "program": "dft", "energy_above_hull_meV_per_atom": 20, "magnetic_order": "antiferromagnetic"}, "notes_on_the_results": {"notes": ["The plasma frequency is 4.88 eV in the ab plane and 4.48 along c, with a root mean square of 4.75. On their own k-mesh, these sums have 0.48 states per eV and atom at the Fermi level.", "The resistivity times λ is 10.6 × 10⁻¹⁶ Ω m² in the ab plane and 15.9 along c, with a harmonic mean of 11.9.", "The remaining notes are on the crystal's structure and ground state.", "The crystal lies 20 meV per atom above another structure of this formula, one from the Materials Project in space group Fm-3m."]}, "run_times": {"this_property": ["r²SCAN single point with band energies, 14 runs (8 atoms, 1,728 k-points, spin-polarised): from 13 s (bands at 84 k-points) to 40 s (bands at 552 k-points) on 16 vCPUs, summing to 4.7 min.", "BoltzTraP2, band interpolation and Boltzmann transport, 5 runs (8 atoms): from 10 s (14 bands, 84 irreducible k-points) to 72 s (16 bands, 2,760 irreducible k-points) on 4 vCPUs (Intel Xeon), summing to 2.2 min.", "Together these used 84 vCPU-minutes."]}}